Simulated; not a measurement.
{"film": "amorphous In–Ga–Zn oxide (In:Ga:Zn = 4:1:1)", "defect": "an oxygen vacancy", "method": "Plane-wave PAW DFT in VASP 6.6.1, with the potentials In_d, Ga_d_GW, Zn, O and H, at 450 eV, in a periodic amorphous cell of about 72 metal atoms, made self-consistent at the one k-point (¼, ¼, ¼). Each run begins with a rough one in PBEsol, which in a charged cell gives a BRMIX warning, as it starts from neutral atoms. Every run is a single point at a structure that r²SCAN relaxed in our DFT code, in a cell that a learned potential had quenched. A defect's structure is a minimum from a search about one site. It needn't be the lowest there, nor its charge the stable one. The cell has one defect for about 100 O, and a uniform background cancels any charge. Its O are matched to the perfect film's by the least movement, which also names any vacant site, and a distance from the defect is from the nearest of that site and its H. r²SCAN and LAK are meta-GGAs, and HSE06 is a screened hybrid. A shift is a core electron's binding energy, as XPS sees it, less its element's mean in the perfect cell. An initial-state shift has no hole, and is that of the depth of r²SCAN's 1s level, for the metals too. A shift with the hole comes from the cost in total energy of taking an electron from one atom's O 1s, In 3d, Ga 2p or Zn 2p shell and out of the cell, while the valence electrons relax, without spin, and the atoms and the other core electrons are held. That cost less the 1s level's depth is set against its mean over eight O, or two atoms of that metal, drawn at random from the perfect cell, and the difference is added to the initial-state shift. A defect's cell is aligned with the perfect one on the levels of the half of the atoms that lie furthest from the defect. The atoms described are any hydroxyl's O, the nearest metal to any H on metal and, where electrons are trapped, the nearby metal or pair of metals whose spheres gain most s electrons in r²SCAN. Beside an H, those must also match the metals that hold the electrons in our DFT code. If that leaves no O or no metal, the most changed one is added, which is that within 4 Å whose 1s level the defect moves most, up or down. In, Ga and Zn count as bonded to O within 2.65, 2.35 and 2.5 Å, and to H within 2.45, 2.2 and 2.25, and H to O within 1.3.", "film's_making": "The film is modelled by 7 cubic, periodic and stoichiometric cells of 174 atoms, with no surface and no hydrogen of their own. A learned potential cooled each from a melt, at 10 K/ps from 1,900 to 700 K, at no pressure. 1 more of this film's cells was dropped for beginning to crystallise. r²SCAN relaxed the cells to zero pressure, though a cube keeps a shear stress of about 1 GPa, and aged them: it put a vacancy (neutral, and +2) or a proton at each O, or a hydride beside each metal atom, relaxed, undid that and relaxed again, and kept any form that was over 0.04 eV lower with no O–O or metal–metal bond. A wider search can still find lower ones. A sputtered or ALD film isn't made so, and its structure may differ.", "known_errors": "An initial-state shift can have the wrong sign beside a defect: in our first 450 or so defects, r²SCAN's hole added 0.4 to 1.0 eV at a hydroxyl, and took 0.3 to 1.0 eV from a metal with trapped electrons, 0.2 ± 0.1 from a hydride's metal and 0.1 ± 0.2 from an O beside a vacancy. Beside a charged defect that was alone, with no free carriers, the shifts would be roughly 0.2 eV higher for each positive charge and lower for each negative one, which can be 100% of them, and that isn't added. The few drawn atoms leave the zero of the shifts with a hole unsure by about 0.04 eV, or 8% of a shift of 0.5 eV. In five defects' cells, a cutoff of 600 eV or four k-points moved r²SCAN's shifts by at most 0.01 eV, or 2% of their mean size. Between gases, such shifts were within about 5% of those of PySCF with all electrons, though each metal had only two or three gases. No larger cell was tried, and no second code has repeated a film.", "lab_check": "Against hydroxyls' measured O 1s shifts in eight crystalline hydroxides and oxyhydroxides, r²SCAN's were 14% (0.16 eV) off on average, mostly too small, which passes our bar of 25%. LAK's and HSE06's were 12% off. In amorphous InGaZnO₄, ZnGa₂O₄ and ZnAl₂O₄, seven separations of O 1s from a metal's line, less the same in that metal's own oxide, were 92% (0.23 eV) off in r²SCAN, which misses that bar, though the sources themselves scatter by 0.1 to 0.3 eV. The shifts of metal–metal bonds in GaSe and InSe had the right sign and were 33% too small, but are too few for a test. No shift at a vacancy or a hydride was checked.", "series": "XPS shifts: oxygen vacancies in amorphous In–Ga–Zn oxide (In:Ga:Zn = 4:1:1)", "cell": {"name": "cell 6, site 86", "atoms_with_no_defect": "In48 Ga12 Zn12 O102", "side_Å": 13.17, "film's_density_g/cm³": 6.37}, "charge": "0", "metals_about_the_vacant_site_in_the_perfect_film": "In3Zn", "atoms_within_4_Å_of_the_defect_or_described_below,_by_their_numbers_in_this_cell,_xyz_in_Å": "the vacant site: 0.00 0.00 0.00; In 13: -0.58 1.23 -1.30; In 46: 0.12 1.69 1.45; Zn 62: -0.58 -2.28 -0.81; In 39: 2.34 -0.63 -0.98; O 161: 1.57 1.13 -2.07; O 162: 0.85 -1.86 -1.99; O 164: 2.85 0.36 0.75; O 114: 1.06 0.30 2.79; O 101: -2.43 -1.03 1.63; O 159: -1.01 0.05 -2.93; Ga 53: 2.28 -0.93 2.11; O 124: -2.82 1.23 -1.06; O 110: 2.30 -2.21 0.71; O 128: -2.46 -1.95 -1.19; O 73: 0.74 3.37 0.27; In 43: -3.29 0.92 1.10; O 144: -1.95 2.28 2.01; O 151: -0.57 -3.64 0.44; Zn 66: 0.41 -0.80 -3.75; In 26: 2.04 3.06 -1.31; Ga 56: -3.46 -1.89 0.36", "about_this_form": ["In r²SCAN this form's highest filled level lies 0.3 to 0.7 eV under the conduction edge. "], "atoms": [{"line": "O 1s of atom 73", "is": "the most changed O within 4 Å", "neighbours_(and_how_many_O_each_metal_has)": "Zn at 1.91 Å (4 O), In at 2.07 Å (5 O), In at 2.15 Å (4 O)", "from_the_defect_Å": 3.46, "in_the_perfect_film": "Zn at 2.00 Å (4 O), In at 2.14 Å (5 O), In at 2.15 Å (5 O), In at 2.36 Å (6 O)", "moved_from_there_Å": 0.63, "initial-state_shift_in_r²SCAN_eV": -0.4, "of_which_the_change_from_the_perfect_film_eV": -0.74, "shift_with_the_hole_eV": {"r²SCAN": -0.7, "LAK": -0.72, "HSE06": -0.78}}, {"line": "In 3d of atom 13", "is": "a metal with a share of the trapped electrons", "neighbours": "O at 2.06, 2.21, 2.25 and 2.29 Å; nearest metal In at 2.87 Å", "from_the_defect_Å": 1.88, "in_the_perfect_film": "O at 2.06, 2.14, 2.16, 2.20, 2.21 and 2.36 Å; nearest metal In at 3.11 Å", "moved_from_there_Å": 0.3, "s_electrons_gained_in_r²SCAN": 0.13, "initial-state_shift_in_r²SCAN_eV": 0.04, "of_which_the_change_from_the_perfect_film_eV": 0.49, "shift_with_the_hole_eV": {"r²SCAN": -0.57, "LAK": -0.61, "HSE06": -0.67}}, {"line": "In 3d of atom 46", "is": "a metal with a share of the trapped electrons", "neighbours": "O at 2.14, 2.15, 2.19 and 2.23 Å; nearest metal In at 2.87 Å", "from_the_defect_Å": 2.23, "in_the_perfect_film": "O at 2.10, 2.15, 2.16, 2.18 and 2.22 Å; nearest metal In at 3.18 Å", "moved_from_there_Å": 0.24, "s_electrons_gained_in_r²SCAN": 0.09, "initial-state_shift_in_r²SCAN_eV": 0.19, "of_which_the_change_from_the_perfect_film_eV": -0.06, "shift_with_the_hole_eV": {"r²SCAN": -0.38, "LAK": -0.44, "HSE06": -0.44}}], "other_atoms_within_4_Å": {"columns": "the atom (and its neighbours), its distance from the defect in Å, its initial-state shift in r²SCAN, and the change in that from the perfect film, in eV", "rows": ["Zn 62 (3 O, was 4 O) 2.49 0.66 0.97", "In 39 (6 O, was 7 O) 2.61 0.25 0.21", "O 161 (In4) 2.83 -0.08 0.10", "O 162 (InGaZn2) 2.85 0.50 0.58", "O 164 (In2Ga) 2.97 -0.53 0.03", "O 114 (In2Ga) 3.00 -0.32 -0.08", "O 101 (In2Ga) 3.10 0.10 0.03", "O 159 (In2Zn) 3.10 -0.60 0.17", "Ga 53 (5 O) 3.24 -0.30 -0.02", "O 124 (In4) 3.26 -0.09 -0.09", "O 110 (In3Ga) 3.27 -0.27 0.07", "O 128 (InGaZn) 3.36 0.54 0.25", "In 43 (6 O) 3.59 0.19 -0.03", "O 144 (In3Ga) 3.62 0.28 -0.14", "O 151 (InZn2) 3.71 -0.45 0.29", "Zn 66 (4 O) 3.85 0.24 0.25", "In 26 (5 O) 3.91 -0.12 -0.20", "Ga 56 (4 O) 3.96 0.00 0.10"]}, "initial-state_shifts_in_r²SCAN_of_the_cell's_101_O": {"mean_change_from_the_perfect_film_of_the_12_within_4_Å_eV": 0.04, "greatest_eV": {"here": 0.65, "at_the_same_sites_in_the_perfect_film": 0.69}, "number_over_+0.8_eV": {"here": 0, "at_the_same_sites_in_the_perfect_film": 0}}, "mean_seconds_for_one_hole_on_16_vCPUs,_with_the_last_two_starting_from_r²SCAN's_orbitals": {"the start in PBEsol": 256, "r²SCAN": 450, "LAK": 521, "HSE06": 2356}, "run_times": ["r²SCAN ground state, with core levels and field gradients, in VASP, 2 runs (173 to 174 atoms): 779 to 996 s each on 16 vCPUs (AMD EPYC).", "single points with a core hole in r²SCAN, then LAK, then HSE06, in VASP, 3 runs (173 atoms): 2,929 to 4,336 s each on 16 vCPUs (AMD EPYC, Intel Xeon).", "LAK ground state, with core levels and field gradients, in VASP (173 atoms): 883 s on 16 vCPUs (AMD EPYC).", "HSE06 ground state, with core levels and field gradients, in VASP (173 atoms): 2,934 s on 16 vCPUs (Intel Xeon)."]}